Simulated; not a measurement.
{"formula": "Ce3Tl5", "space_group": "Cmcm", "property": "altermagnetism and spin splitting", "method": {"name": "r²SCAN", "program": "dft", "known_error": "Its classing of a given order agreed with a second analysis for all 137 antiferromagnets in our tests, so it is as sure as the calculated order and structure."}, "notes": ["These values belong to the calculated collinear order, which may well not be the real one, and another order would have others.", "The values leave out spin–orbit coupling.", "The remaining notes are on the crystal's structure and ground state.", "r²SCAN leaves the 4f electron of trivalent Ce at the Fermi level, which can make an insulator a metal. A partly filled 4f shell has several states in r²SCAN, and a calculation can end in one that is up to 0.1 eV per atom above the lowest.", "r²SCAN can give a metal moments that are too large, or that the real one lacks, and can choose the wrong order."], "caution": "The crystal's structure or ground state is in some doubt; see the notes after the results.", "structure": {"cell": {"a": 10.436, "b": 8.433, "c": 10.64}, "sites": [["Ce", "4c", 0, 0.1224, 0.25], ["Ce", "8e", 0.2957, 0, 0], ["Tl", "4c", 0, 0.5055, 0.25], ["Tl", "8f", 0, 0.1973, 0.5464], ["Tl", "8g", 0.2159, 0.7864, 0.25]], "relaxed_in": "r²SCAN", "starting_structure": "a calculated one from the Open Quantum Materials Database"}, "values": {"is_altermagnet": false, "largest_spin_moment_within_a_sphere_μB": 1.07}, "ground_state": {"method": "r²SCAN", "program": "dft", "energy_above_hull_meV_per_atom": 0, "magnetic_order": "antiferromagnetic", "kind_of_order_is_decided_in_this_method": false}, "notes_on_the_results": {"notes": ["In the calculated order, spins are opposed in half of the Ce1–Ce2 pairs at 4.20 Å and in all of the Ce2–Ce2 pairs at 4.26 Å. An element's sites are numbered as they come in the structure. The real crystal's pattern can be another.", "It isn't an altermagnet, since an inversion takes one spin's atoms to the other's, which makes the two spins' bands the same at every k-point. None of the orders that were searched is one.", "The remaining notes are on the crystal's structure and ground state.", "The magnetic order is undecided, since the lowest states are too close to rank with confidence."]}}